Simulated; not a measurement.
{"formula": "CmHBr2", "space_group": "P6_3/mmc", "property": "orbital make-up of the electronic states", "method": {"name": "r²SCAN+rVV10, with Löwdin's projections of the states", "program": "our DFT code", "known_error": "In our tests on 61 crystals, our DFT code and VASP agreed within 0.05 eV on a centre and 1 point on a share nine times in ten, but another choice of orbitals often changes a share by 10 to 60% of itself, and typically moves a centre by 0.1 eV, or by 0.3 for an early metal's d and 0.7 for a metal's p."}, "notes": ["Our DFT code projects the states on free atoms' orbitals, made orthogonal by Löwdin's method, and our own script averages over energy, so counts and shares are approximate.", "A shell's centre is the mean energy of the middle 80% of its filled states, over all its element's atoms, and its marks are the means around their 10% and 90% points. Its count includes its share of the bonds, so a formally empty shell has one too.", "Energies are from the valence-band top, and states are counted down to −12 eV, or −17 for Cm 6d and Br 4p. A shell may have gaps between its marks, so its centre is a mean and needn't be a level. Weight in a distant band can pull a mark far out, and the centre too.", "In reality the 5f states of Cm are much changed by spin–orbit coupling and by correlation, which are left out, so their figures are only a rough guide.", "The shares of the highest filled and the lowest empty state are means over any states that are degenerate with them. Those within 0.3 eV can differ, since a flatter band nearby can outweigh that state.", "The rest of the states lies in shells that aren't named, such as most elements' outer s, or in no orbital, as between the atoms. Most metals' empty p shells aren't projected on, so their neighbours' counts and shares take in part of that weight.", "The d shell of Cm is wide enough to take in part of the neighbours' states, so its weight in the filled states can be too high.", "These states are calculated without spin–orbit coupling, which would split Br 4p.", "The remaining notes are on the crystal's structure and ground state.", "Nearly all the compounds of Cm from which the hull is built are copies of like elements' compounds, so a missing competing phase is likelier than usual.", "The gap of a halide in r²SCAN+rVV10 is typically 25 to 35% too narrow, by our tests.", "With spin–orbit coupling a gap in r²SCAN+rVV10 is usually too narrow, so it needn't be nearer the real one than the gap without.", "r²SCAN+rVV10 can choose the wrong magnetic order, or give one to a crystal that really has none."], "structure": {"cell": {"a": 3.907, "c": 14.011}, "sites": [["Cm", "2b", 0, 0, 0.25], ["H", "2c", "1/3", "2/3", 0.25], ["Br", "4f", "1/3", "2/3", 0.6116]], "relaxed_in": "r²SCAN+rVV10", "starting_structure": "a calculated one, made by putting other elements into a structure from the Materials Project or the Crystallography Open Database, with its cell estimated from like compounds, by learned potentials and a fit to DFT's volumes"}, "values": {"filled_shells": {"Cm 6d": {"electrons_per_atom": 1.9, "centre_eV": null, "lower_mark_eV": null, "upper_mark_eV": -0.9}, "Cm 5f": {"electrons_per_atom": 7.1, "centre_eV": -1.96, "lower_mark_eV": -2.5, "upper_mark_eV": -1.2}, "H 1s": {"electrons_per_atom": 1.1, "centre_eV": -2.31, "lower_mark_eV": -4.3, "upper_mark_eV": -0.6}, "Br 4p": {"electrons_per_atom": 5.2, "centre_eV": -2.25, "lower_mark_eV": -3.6, "upper_mark_eV": -1.1}}, "shares_within_0.3_eV_of_the_valence_band_top_percent": {"Br 4p": 42, "Cm 5f": 24, "H 1s": 21, "Cm 6d": 11, "the rest": 1}, "shares_within_0.3_eV_of_the_conduction_band_bottom_percent": {"Cm 5f": 92, "Cm 6d": 4, "Br 4p": 1, "the rest": 2}, "shares_of_the_highest_filled_state_percent": {"Br 4p": 43, "Cm 5f": 27, "H 1s": 23, "Cm 6d": 5, "the rest": 1}, "shares_of_the_lowest_empty_state_percent": {"Cm 5f": 90, "Cm 6d": 6, "H 1s": 1, "the rest": 3}}, "ground_state": {"method": "r²SCAN+rVV10", "program": "our DFT code", "energy_above_hull_meV_per_atom": 0, "magnetic_order": "antiferromagnetic"}, "notes_on_the_results": {"notes": ["Part of Cm 6d lies far down, among the s bands, which pull its lower mark down to −11.5 eV, and can pull its centre too, which comes out at −3.08 eV, so neither is given as a value."]}, "run_times": {"this_property": ["Our DFT code, r²SCAN+rVV10 single point with density of states (16 atoms, 84 k-points, 448-point k-mesh for the density of states, spin-polarised): 39 s on 16 vCPUs (Intel Xeon)."]}}